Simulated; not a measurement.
{"formula": "V2MnCoIr2Al2", "space_group": "P-4m2", "property": "Bader charges", "method": {"name": "r²SCAN, with Bader's analysis of the density", "program": "our DFT code", "known_error": "In our tests on over 100 crystals, our DFT code's and VASP's mean charges of an element differed by 0.01 e in the median, and by about 0.3 e at most, in perchlorates, where our DFT code's match a calculation with all the electrons."}, "notes": ["Sites are numbered by element in the order of the structure's list, and are given only where an element's atoms differ by 0.05 e or more.", "A Bader charge is not an oxidation state: in a salt it's usually smaller, and in an alloy it also counts how the atoms share the space.", "Our own script averages the atoms' charges, and gives any maximum of the density on a bond between two like atoms of a non-metal or metalloid to those atoms.", "Electrons between the atoms, as in an electride, count as an atom's unless the density has a maximum there.", "The values leave out spin–orbit coupling.", "The remaining notes are on the crystal's structure and ground state.", "r²SCAN puts the magnetic metals Cr, Fe and Co too low in energy beside many of their compounds, so one that has been made can seem unstable, most of all where that element is among its competing phases.", "r²SCAN can give a metal moments that are too large, or that the real one lacks, and can choose the wrong order."], "caution": "The crystal's structure or ground state is in some doubt; see the notes after the results.", "structure": {"cell": {"a": 4.208, "c": 5.967}, "sites": [["V", "2g", 0, 0.5, 0.2454], ["Mn", "1a", 0, 0, 0], ["Co", "1c", 0.5, 0.5, 0.5], ["Ir", "1b", 0.5, 0.5, 0], ["Ir", "1d", 0, 0, 0.5], ["Al", "2g", 0, 0.5, 0.739]], "relaxed_in": "r²SCAN", "starting_structure": "a calculated one from the Open Quantum Materials Database"}, "values": {"mean_charges_e": {"V": 1.13, "Mn": 0.04, "Co": -0.53, "Ir": -2.87, "Al": 1.99}, "charges_of_unlike_sites_e": {"Ir1": -2.8, "Ir2": -2.93}, "mean_basin_volumes_Å3": {"V": 9.4, "Mn": 12.5, "Co": 13.6, "Ir": 25.0, "Al": 5.3}}, "ground_state": {"method": "r²SCAN", "program": "our DFT code", "energy_above_hull_meV_per_atom": 44, "magnetic_order": "ferrimagnetic", "kind_of_order_is_decided_in_this_method": false}, "notes_on_the_results": {"notes": ["The remaining notes are on the crystal's structure and ground state.", "The magnetic order is undecided, since the lowest states are too close to rank with confidence."]}, "run_times": {"this_property": ["Our DFT code, r²SCAN single point with Bader charges (8 atoms, 810 k-points, spin-polarised): 2.2 min on 4 vCPUs (AMD EPYC)."]}}